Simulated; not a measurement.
{"formula": "HfTaCo2", "space_group": "Cmcm", "property": "plasma frequency and Fermi velocity", "method": {"name": "r²SCAN", "program": "The DFT code and BoltzTraP2 26.3.1", "known_error": "In our tests on 28 metals, its plasma frequencies missed the measured ones by 13% in the median and were mostly too high, most of all in the magnets Fe and FeSn, at 1.7 and 2.6 times the measured."}, "notes": ["BoltzTraP2 interpolated the bands from 283 irreducible k-points. The sums over the Fermi surface are at 300 K, without spin–orbit coupling. The plasma frequency is Drude's, unscreened. All electrons are taken to have one mean free path λ, which isn't calculated. Correlations that make electrons heavier are left out.", "These are the figures of the magnetic order that is given, and can change much with that order.", "The remaining notes are on the crystal's structure and ground state.", "r²SCAN puts the magnetic metals Cr, Fe and Co too low in energy beside many of their compounds, so one that has been made can seem unstable, most of all where that element is among its competing phases.", "r²SCAN can give a metal moments that are too large, or that the real one lacks, and can choose the wrong order."], "caution": "The crystal's structure or ground state is in some doubt; see the notes after the results.", "values": {"plasma_frequency_eV": 3.47, "rms_fermi_velocity_1e5_m_per_s": 3.46, "resistivity_times_mean_free_path_1e-16_ohm_m2": 16.8, "lowest_plasma_frequency_eV": 3.41, "highest_plasma_frequency_eV": 3.51, "resistivity_times_mean_free_path_along_best_axis_1e-16_ohm_m2": 15.5, "resistivity_times_mean_free_path_along_worst_axis_1e-16_ohm_m2": 18.2, "spin_polarisation_of_current_percent": 16}, "structure": {"cell": {"a": 6.244, "b": 8.828, "c": 4.394}, "sites": [["Hf", "4c", 0, 0.1281, 0.25], ["Ta", "4c", 0, 0.6193, 0.25], ["Co", "8g", 0.2473, 0.374, 0.25]], "relaxed_in": "r²SCAN", "starting_structure": "a calculated one from the Alexandria database"}, "ground_state": {"method": "r²SCAN", "program": "dft", "energy_above_hull_meV_per_atom": 30, "magnetic_order": "ferromagnetic"}, "notes_on_the_results": {"notes": ["The plasma frequency is 3.51 eV along a, 3.49 along b and 3.41 along c, with a root mean square of 3.47.", "The resistivity times λ is 15.5 × 10⁻¹⁶ Ω m² along a, 16.8 along b and 18.2 along c, with a harmonic mean of 16.8.", "The mean plasma frequency is 2.65 eV for the majority spin and 2.24 eV for the minority spin, which add in squares. In these sums the two spins have 0.50 and 0.08 states per eV and atom, with root-mean-square velocities of 2.84 and 6.09 × 10⁵ m/s. With one relaxation time, the current's spin polarisation is 16%, in favour of the majority spin.", "The remaining notes are on the crystal's structure and ground state.", "The crystal's relaxation moved far from the starting structure.", "The crystal's relaxation began in space group P2_1/m with 8 atoms in the primitive cell, and ended within 0.03 Å of the higher symmetry of space group Cmcm."]}, "run_times": {"this_property": ["r²SCAN single point with band energies, 3 runs (8 atoms, 720 k-points, spin-polarised): from 21 s (bands at 115 k-points) to 33 s (bands at 320 k-points) on 16 vCPUs (AMD EPYC), summing to 79 s.", "BoltzTraP2, band interpolation and Boltzmann transport, 2 runs (8 atoms): 8 s (15 bands, 115 irreducible k-points) and 9 s (16 bands, 283 irreducible k-points) on 4 vCPUs (AMD EPYC).", "Together these used 22 vCPU-minutes."]}}